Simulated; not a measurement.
{"formula": "Y2RhAl3", "space_group": "R-3m", "property": "plasma frequency and Fermi velocity", "method": {"name": "r²SCAN", "program": "The DFT code and BoltzTraP2 26.3.1", "known_error": "In our tests on 28 metals, its plasma frequencies missed the measured ones by 13% in the median and were mostly too high, most of all in the magnets Fe and FeSn, at 1.7 and 2.6 times the measured."}, "notes": ["BoltzTraP2 interpolated the bands from 489 irreducible k-points. The sums over the Fermi surface are at 300 K, without spin–orbit coupling. The plasma frequency is Drude's, unscreened. All electrons are taken to have one mean free path λ, which isn't calculated. Correlations that make electrons heavier are left out."], "values": {"plasma_frequency_eV": 3.91, "rms_fermi_velocity_1e5_m_per_s": 4.62, "resistivity_times_mean_free_path_1e-16_ohm_m2": 16.0, "lowest_plasma_frequency_eV": 3.89, "highest_plasma_frequency_eV": 3.97, "resistivity_times_mean_free_path_along_best_axis_1e-16_ohm_m2": 14.1, "resistivity_times_mean_free_path_along_worst_axis_1e-16_ohm_m2": 17.2}, "structure": {"cell": {"a": 5.493, "c": 13.168}, "sites": [["Y", "6c", 0, 0, 0.3747], ["Rh", "3a", 0, 0, 0], ["Al", "9d", 0.5, 0, 0.5]], "relaxed_in": "r²SCAN", "starting_structure": "a calculated one from the Alexandria database"}, "ground_state": {"method": "r²SCAN", "program": "dft", "energy_above_hull_meV_per_atom": 24, "magnetic_order": "none"}, "notes_on_the_results": {"notes": ["The plasma frequency is 3.89 eV in the ab plane and 3.97 along c, with a root mean square of 3.91. On their own k-mesh, these sums have 0.52 states per eV and atom at the Fermi level.", "The resistivity times λ is 17.2 × 10⁻¹⁶ Ω m² in the ab plane and 14.1 along c, with a harmonic mean of 16.0.", "The remaining notes are on the crystal's structure and ground state.", "The crystal lies 24 meV per atom above another structure of this formula, one from Alexandria in space group P6_3/mmc."]}, "run_times": {"this_property": ["r²SCAN single point with band energies, 2 runs (6 atoms, 432 k-points): 14 s (bands at 85 k-points) and 19 s (bands at 189 k-points) on 4 vCPUs (Intel Xeon).", "r²SCAN single point with band energies, 3 runs (6 atoms, 432 k-points): from 5 s (bands at 489 k-points) to 13 s (bands at 320 k-points) on 16 vCPUs, summing to 25 s.", "BoltzTraP2, band interpolation and Boltzmann transport, 3 runs (6 atoms, 5 bands): from 6 s (85 irreducible k-points) to 7 s (489 irreducible k-points) on 4 vCPUs (AMD EPYC), summing to 19 s.", "Together these used 10 vCPU-minutes."]}}